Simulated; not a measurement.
{"formula": "Y2FeCrO6", "space_group": "P2_1/c", "property": "magnetic ground state among collinear orders", "method": {"name": "r²SCAN+U (U = 2.5 eV on Fe and 1 eV on Cr)", "program": "dft", "known_error": "On oxides and halides with a U in our tests, it told rightly whether a magnet has a net moment or is an antiferromagnet in 158 of 184, missed measured ordered moments by 0.3 μB on average, and gave an order to 10 of 11 that really have none. Its competing phases and elements may have used one too. Put on one zero, their energies agreed within 0.13 meV per atom in nine of ten, but about one magnetic run in fifty ended in another state."}, "notes": ["The moments are spins alone, and a site's is that within a sphere whose radius is about 0.4 of its atom's shortest bond.", "A label such as O1 counts that element's sites, in the structure's order.", "In our tests on oxides, the gap in r²SCAN with a U missed measured ones by 0.5 eV on average, and was about as often too wide as too narrow."], "caution": "Some of these results are doubtful; see the notes after them.", "structure": {"cell": {"a": 5.266, "b": 5.569, "c": 9.229, "beta": 124.71}, "sites": [["Y", "4e", 0.2683, 0.0682, 0.7498], ["Fe", "2a", 0, 0, 0], ["Cr", "2d", 0.5, 0, 0.5], ["O", "4e", 0.1419, 0.0392, 0.2523], ["O", "4e", 0.2513, 0.6948, 0.0563], ["O", "4e", 0.3671, 0.1991, 0.057]], "relaxed_in": "r²SCAN+U (U = 2.5 eV on Fe and 1 eV on Cr)", "starting_structure": "a calculated one from the Materials Project"}, "values": {"magnetic_order": "ferrimagnetic", "kind_of_order_is_decided_in_this_method": true, "net_moment_μB_per_formula_unit": 2.0, "magnetisation_T": 0.21, "site_moments_μB": {"Fe": 3.97, "Cr": -2.33, "O1": 0.09, "O2": 0.08, "O3": 0.09}, "list_of_orders": [{"order": "the ground state's order (spins opposed in all of the Cr–Fe pairs at 3.80 Å, all at 3.84 Å and none of the Fe–Fe pairs at 5.28 Å)", "energy_meV_per_magnetic_atom": -40}, {"order": "spins opposed in half of the Cr–Fe pairs at 3.80 Å, all at 3.84 Å and none of the Fe–Fe pairs at 5.28 Å", "energy_meV_per_magnetic_atom": -35}, {"order": "spins opposed in all of the Cr–Fe pairs at 3.80 Å, half at 3.84 Å and none of the Fe–Fe pairs at 5.28 Å", "energy_meV_per_magnetic_atom": -28}, {"order": "parallel spins", "energy_meV_per_magnetic_atom": 0}]}, "ground_state": {"method": "r²SCAN+U", "program": "dft", "energy_above_hull_meV_per_atom": 6}, "notes_on_the_results": {"notes": ["By their coarse meshes of k-points, the list's energies can be several meV off.", "Spins are opposed in all of the Cr–Fe pairs at 3.79 Å and in all at 3.83 Å. The pairs that O bridges at over 140° are Cr–O–Fe at 3.79 Å (144°) and 3.83 Å (145°), all opposed.", "This is the lowest state found from 21 collinear starts. The list's distances and energies, per Fe or Cr atom, are from rougher runs with fewer k-points, on the structure relaxed from parallel spins. With the two compared states relaxed and with the full k-points, this state lies 42 meV per Fe or Cr atom below parallel spins. The list leaves out further states, from −28 up."]}}